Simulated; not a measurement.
{"formula": "ScCuSi", "space_group": "P6_3mc", "property": "electric field gradients and quadrupole couplings", "method": {"name": "r²SCAN", "program": "dft", "known_error": "In our tests on 74 crystals, 83 quadrupole couplings of various elements lay typically 10% from the measured ones, and within 25% four times in five, though small ones can be far off."}, "notes": ["The gradients are for atoms at rest. Vzz is the tensor's principal value of largest size. A coupling is the size of eQVzz/h, for the isotope's tabulated quadrupole moment Q (Stone, IAEA, INDC(NDS)-0833, 2021)."], "caution": "Some of these results are doubtful; see the notes after them.", "values": {"sites": {"Sc": {"Vzz_1e21_V_per_m2": -0.93, "asymmetry": 0.0, "isotope": "45Sc", "quadrupole_coupling_size_MHz": 4.96, "highest_NQR_line_MHz": 1.06}, "Cu": {"Vzz_1e21_V_per_m2": 0.93, "asymmetry": 0.0, "Vzz_axis": "along c", "isotope": "63Cu", "quadrupole_coupling_size_MHz": 4.95, "highest_NQR_line_MHz": 2.48}, "Si": {"Vzz_1e21_V_per_m2": 2.36, "asymmetry": 0.0}}}, "structure": {"cell": {"a": 4.073, "c": 6.534}, "sites": [["Sc", "2a", 0, 0, 0], ["Cu", "2b", "1/3", "2/3", 0.195], ["Si", "2b", "1/3", "2/3", 0.7799]], "relaxed_in": "r²SCAN", "starting_structure": "a calculated one from the Alexandria database"}, "ground_state": {"method": "r²SCAN", "program": "dft", "energy_above_hull_meV_per_atom": 0, "magnetic_order": "none"}, "notes_on_the_results": {"notes": ["By Löwdin's projections, Cu's d orbitals hold 9.67 electrons, and dxy + dx²−y² − (dxz + dyz)/2 − dz² is −0.05, with z along the axis of Vzz. These counts move charge from anions to cations, so they compare only between sites with like neighbours, and to about 0.03 electron. A positive imbalance makes Vzz more positive, but uneven p orbitals, which aren't counted, often outweigh it.", "At Sc and Si, a coarser mesh of k-points may change the gradient by up to a quarter, or by 0.04 × 10²¹ V/m² where it is small."]}, "run_times": {"this_property": ["r²SCAN single point with electric field gradients, 2 runs (6 atoms): 15 s (2,560 k-points) and 47 s (5,200 k-points) on 4 vCPUs.", "r²SCAN single point (6 atoms, 1,152 k-points): 14 s on 4 vCPUs (AMD EPYC).", "Together these used 5.1 vCPU-minutes."]}}